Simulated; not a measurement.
{"formula": "AgIn3As2S2", "space_group": "P-4m2", "property": "refractive index and optical absorption", "method": {"name": "r²SCAN+rVV10 by independent particles, moved to HSE06's gap, without excitons, local fields, phonons or spin–orbit coupling", "program": "dft", "known_error": "In our tests on 54 crystals with direct gaps over 1.2 eV, it missed the refractive index measured below the gap by 3% on average, while Abbe numbers were about a quarter too high, and absorption near the edge was often only half the measured."}, "notes": ["The onsets share the error of HSE06's gap. In our tests on 80 compounds of Cu or Ag, HSE06 missed the measured gap by 0.35 eV on average, and was usually too narrow.", "The remaining notes are on the crystal's structure and ground state.", "r²SCAN+rVV10 puts Cu's and Ag's filled d levels too high, so such a compound's gap is typically 0.6 to 1.1 eV too narrow, and can close."], "caution": "Some of these results are doubtful; see the notes after them.", "values": {"refractive_index_at_long_wavelengths": 3.02, "electronic_permittivity": 9.14, "refractive_index_at_589_nm": 3.07, "refractive_index_at_589_nm_by_polarisation": {"across c": 3.06, "along c": 3.07}, "birefringence_at_long_wavelengths": 0.062, "birefringence_at_589_nm": 0.011, "abbe_number": null, "onset_of_direct_absorption_at_1_per_μm_eV": 0.71, "onset_above_band_gap_eV": 0.03, "onset_of_direct_absorption_at_10_per_μm_eV": 2.49, "direct_absorption_at_589_nm_per_μm": 8.8, "efficiency_of_an_ideal_solar_cell_0.5_μm_thick_by_direct_absorption_percent": 21.8}, "structure": {"cell": {"a": 4.204, "c": 11.838}, "sites": [["Ag", "1a", 0, 0, 0], ["In", "1d", 0, 0, 0.5], ["In", "2f", 0.5, 0.5, 0.2386], ["As", "2g", 0, 0.5, 0.3689], ["S", "2g", 0, 0.5, 0.8788]], "relaxed_in": "r²SCAN+rVV10", "starting_structure": "a calculated one, made by putting other elements into a structure from the Materials Project or the Crystallography Open Database and relaxing it with the learned potential PET-OMat"}, "ground_state": {"method": "r²SCAN+rVV10", "program": "dft", "energy_above_hull_meV_per_atom": 42, "magnetic_order": "none"}, "notes_on_the_results": {"notes": ["Every transition is moved up by 0.50 eV, which makes the least direct gap 0.68 eV, as in HSE06. That is also its band gap.", "The transition across r²SCAN+rVV10's least direct gap, at Γ, is allowed: its Kane energy 2|p|²/m is 4.4 eV, as a mean over polarisations (6.6 across c and 0.00 along c). That is summed over the 2 transitions within about 0.03 eV of the lowest.", "Some polarisation reaches 1 per μm at 0.69 eV, and at 0.90 eV all of them do, a spread of 0.21 eV. By axis, it is first reached at 0.69 eV across c and 0.90 eV along c.", "Up to 8 eV, the mean ε₂, smoothed, has peaks of 7.4 at 3.5 eV, 12 at 4.9 eV and 12 at 5.6 eV.", "Light of 589 nm lies above the direct gap, so the index there is the real part of a complex one, which we haven't tested and which can change fast with the wavelength. The mean index rises by 0.2873 from 656 to 486 nm, for an Abbe number of 7.2, which doesn't count, since the crystal absorbs at or near those wavelengths.", "Sunlight (AM1.5G) offers 61.1 mA/cm² above the band gap of 0.68 eV, of which a film 500 nm thick on a mirror, with no reflection at its front, absorbs 58.7. With only the radiative loss of a perfect absorber with that gap, a film's efficiency would be 21.8%. That is as uncertain as the absorption near the edge.", "The shift exceeds the gap that it corrects, so the strength of the absorption near the edge is uncertain.", "Spin–orbit coupling, which is left out, narrows the least direct gap by 0.06 eV, and may move the onsets by as much."]}, "run_times": {"this_property": ["HSE06 single point, 2 runs (8 atoms, 147 k-points): 40 to 62 s each on 16 vCPUs.", "HSE06 single point with band energies (8 atoms, 147 k-points, bands at 5 k-points): 1.9 min on 16 vCPUs (AMD EPYC).", "r²SCAN+rVV10 single point with independent-particle optics, 2 runs (8 atoms, 144 k-points): 12 s (1 k-point for the optics, 11 empty bands) and 2.0 min (39 empty bands) on 4 vCPUs (AMD EPYC).", "Together these used 66 vCPU-minutes."]}}